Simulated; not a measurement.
{"property": "formation energy and charge levels of a defect in a 2D semiconductor or insulator", "host": "monolayer ZrS₂ (1T)", "formula": "ZrS2", "defect": "Cu on a site of S", "symbol": "Cu_S", "series": ["Atoms on a site of S, in monolayer ZrS₂, with what is put in changing", "Monolayers with Cu on the site of an anion, with the host changing"], "method": "Plane-wave PAW DFT in our DFT code, on a free-standing monolayer that repeats only in its plane, with no symmetry and no vibrations. r²SCAN+rVV10 made 50 rough relaxations in a cell of 36 sites at one k-point, from different sites, remade bonds, random moves and net spins, and from the lowest neutral shapes among 120 relaxations in a learned potential. The search had no starts from the learned potential PET-MAD. In 3,051 other cases its starts gave a neutral form over 0.1 eV (4% of a typical gap) below the other first starts' in 1.0%, and such a form of another defect in 2.4%. That test covered only neutral states. r²SCAN+rVV10 relaxed the lowest few at each charge in the main cell of 108 sites at Γ, and HSE06, which has no dispersion here, relaxed the lowest few of those, and each charge's shape at the next. r²SCAN+rVV10 also tried HSE06's lowest. rev-vdW-DF2 relaxed only r²SCAN+rVV10's lowest, or failing that HSE06's. Each of these three functionals has its own lattice, which is held. Forces were brought under 0.025 eV/Å. The charges from −2 to +2 were tried. The screened hybrid is a single point on HSE06's structure. It is r²SCAN with a share of exact exchange that follows the sheet's calculated screening, from 9% at short range to 100% at long range. Spin–orbit coupling is only in the values that name it, which are single points with any moment along the normal. Each listed charge's lowest state in the main cell was tested by our DFT code's search for lower electronic states. A charged cell is corrected to a lone defect by our own form of the dielectric-slab correction (after Komsa and others, Phys. Rev. X 4, 031044), with r²SCAN+rVV10's static polarisabilities and the far atoms' potentials.", "lab_check_and_known_error": "This kind missed its lab check for levels, sites and ionisation energies, and passed it for the type of doping. The levels were measured by tunnelling in Mo and W dichalcogenides on substrates, while these sheets are free, and are themselves uncertain by 0.1 to 0.35 eV. With spin–orbit shifts added, HSE06's one-electron levels missed 21 measured depths by 0.30 eV on average (14% of the gap, against a mark of 10%), mostly by being shallower, and ordered 87% of clearly different pairs rightly. Its charge transition levels missed 12 by 0.29 eV (15%), the screened hybrid's by 0.27 (14%), and both ordered only 55% rightly. HSE06 had the measured type of doping in 24 of 26 cases, and the site, shape or spin in 10 of 14, some of them measured on thicker crystals, and two hosts' ionisation energies missed by 3% on average. Before doubtful measurements were set aside those were 25 of 29, 10 of 15 and, for three hosts, 6%. No formation energy was checked against a measurement. In r²SCAN+rVV10, and mostly in Mo and W dichalcogenides, a cell about twice as large moved formation energies and levels by 0.02 eV on average (under 1% of the mean energy or gap), though a shallow carrier's can move by 0.2. In that functional VASP repeated 49 formation energies to 0.02 eV on average (0.7% of their mean size), and 99 levels to under 0.01 eV (0.3% of the gap). In 59 cases from across this kind, a search with three times the starts found an HSE06 state that was over 0.1 eV lower (4% of a typical gap) at 10 of 195 charges, by up to 0.85 eV, though at none in a Mo or W dichalcogenide.", "definitions": "A defect counts as named while its guests stay near their sites and no other atom leaves its own by most of a bond. Other defects of the same atoms, such as swaps, weren't searched in full. Charge transition levels are thermodynamic, between the lowest shapes and spins found at each charge, and include the weakly screened energy of charging a sheet in vacuum. Of the band gaps, only the screened hybrid's and G₀W₀'s have that energy too, so a level just beyond another method's edge (a negative depth) can be inside a free sheet's gap. The screened hybrid's depths can be a few tenths of an eV too large, as its gap is mostly wider than G₀W₀'s and lacks spin–orbit coupling. A substrate or a dielectric would narrow the gap, and make donors and acceptors shallower. A carrier spreads over the cell if its mean weight on the outer half of the atoms is over 60% of that on all. A charge that is only such a carrier isn't counted, and a method that doesn't hold a charge has no value for its levels. A defect that is positive at mid-gap acts as a donor, and one that is negative as an acceptor, while a neutral one may still be a deep trap. There two charges are given where a level lies within 0.1 eV, and a neutral defect's spread carrier counts as given up. The screening length is 2π times the in-plane polarisability. One-electron levels are Kohn–Sham eigenvalues above that method's valence band, aligned by the far atoms with no charge correction. They're among the ten bands on either side of the last filled one, less those that spread over the cell. Without spin or spin–orbit coupling each holds two electrons. HSE06's solid reservoirs have r²SCAN+rVV10's cells, which are scaled to its own minimum unless they hold layers, chains or molecules. In a limit that is rich in one of the host's elements, the monolayer sets the other's, and no further compound is considered. A method in which the monolayer is unstable against its elements has no such limits. Heights count from the bent sheet, and nearest atoms are in Å from the defect's middle, with z along the normal. Moments are Hirshfeld's. A small v is a vacancy.", "notes": ["At the charge +2 the atoms ended in HSE06 as another defect than when neutral, or didn't settle, so the levels and the stable charges leave it out.", "At the charge -1, r²SCAN+rVV10 didn't hold a further electron at the defect.", "At the charge -2, r²SCAN+rVV10 didn't hold a further electron at the defect."], "host_values": {"lattice_constants_Å": {"HSE06": [3.678], "r²SCAN+rVV10": [3.678], "rev-vdW-DF2": [3.664]}, "bonds_in_HSE06_Å": {"Zr–S": [2.56]}, "band_gap_eV": {"HSE06": 2.05, "screened hybrid": 2.86, "r²SCAN+rVV10": 1.54, "rev-vdW-DF2": 1.14, "r²SCAN+rVV10 with spin–orbit coupling": 1.49, "G₀W₀ from r²SCAN, on HSE06's structure": 2.77}, "valence_band_from_the_vacuum_eV": {"HSE06": -7.11, "screened hybrid": -7.51, "r²SCAN+rVV10": -6.8, "rev-vdW-DF2": -6.59, "r²SCAN+rVV10 with spin–orbit coupling": -6.76}, "static_screening_length_in_r²SCAN+rVV10_Å": 122.3, "carriers_trapped_by_the_perfect_sheet": {"about": "In the same cells and methods, the sheet with no defect was searched for a pair of holes or of electrons that traps itself, from joined atoms and broken bonds, and in HSE06 for a single carrier, from a few distortions. A positive depth means that they are lower trapped than in the band, and a negative one that the state is metastable. No barrier to trapping was calculated, and none of this was checked against a measurement.", "states": [{"carriers": "two holes", "structure_in_HSE06": "Of the host's atoms, these have drawn together: S–S from 3.68 to 2.08 Å. Of the host's atoms, these have drawn apart: S–Zr from 2.56 to 3.67 Å (×2). The sheet bends by 0.3 Å across the cell.", "transition": "(+2/0)", "above_the_valence_band_eV": {"HSE06": -0.04, "screened hybrid": 0.24, "r²SCAN+rVV10": -0.44}}]}, "formation_energy_eV_per_formula_unit": {"HSE06": -5.29, "r²SCAN+rVV10": -5.19, "rev-vdW-DF2": -4.7}}, "formation_energy_when_neutral_eV": {"caution": "Some of these results are doubtful; see the notes after them.", "from fcc Cu and α-S": {"HSE06": 3.92, "r²SCAN+rVV10": 4.21, "rev-vdW-DF2": 3.49}, "on the two limits": "They are lower bounds, since a guest's own compounds with the host's elements may form first, which can raise them by several eV.", "Zr-rich, with Cu from fcc Cu": {"HSE06": 1.28, "r²SCAN+rVV10": 1.62, "rev-vdW-DF2": 1.14}, "S-rich, with Cu from fcc Cu": {"HSE06": 3.92, "r²SCAN+rVV10": 4.21, "rev-vdW-DF2": 3.49}, "notes_on_the_results": {"caution": ["A carrier spreads over the cell, so this value depends on the cell's size. In r²SCAN+rVV10 it moves by +0.15 eV from Γ to the zone's boundary."]}}, "charge_with_the_Fermi_level_at_mid_gap": {"HSE06": "+1", "screened hybrid": "+1", "r²SCAN+rVV10": "+1", "rev-vdW-DF2": "+1"}, "charges_stable_within_the_gap": {"HSE06": [1, 0], "screened hybrid": [1, 0]}, "charge_transition_levels": [{"transition": "(+1/0)", "caution": "Some of these results are doubtful; see the notes after them.", "from_the_vacuum_eV": {"HSE06": -5.27, "screened hybrid": -5.27, "r²SCAN+rVV10": -5.44, "rev-vdW-DF2": -5.63, "r²SCAN+rVV10 with spin–orbit coupling": -5.44}, "above_the_valence_band_eV": {"HSE06": 1.84, "screened hybrid": 2.24, "r²SCAN+rVV10": 1.36, "rev-vdW-DF2": 0.97, "r²SCAN+rVV10 with spin–orbit coupling": 1.32}, "below_the_conduction_band_eV": {"HSE06": 0.22, "screened hybrid": 0.62, "r²SCAN+rVV10": 0.18, "rev-vdW-DF2": 0.17, "r²SCAN+rVV10 with spin–orbit coupling": 0.18}, "notes_on_the_results": {"caution": ["A carrier spreads over the cell, so this is a shallow, band-like level whose depth is mostly set by the cell's size, above all in the screened hybrid. In r²SCAN+rVV10 it moves by +0.06 eV from Γ to the zone's boundary."]}}], "agreement_of_the_methods": "HSE06, r²SCAN+rVV10 and rev-vdW-DF2 agree on the sign of the formation energy from the elements, and span 0.72 eV, or 17% of the largest. HSE06, screened hybrid, r²SCAN+rVV10 and rev-vdW-DF2 agree on its charge at mid-gap. From the vacuum, the 4 functionals' (+1/0) levels span 0.36 eV, or 18% of HSE06's gap.", "states": [{"charge": 1, "method": "HSE06", "net_spin_μB": 0, "structure": "One Cu lies 0.17 Å outwards from a site of S, with 3 Zr at 2.87 (×2) and 2.88 Å. The sheet bends by 0.3 Å across the cell.", "Bader_charges_e": ["Cu -0.32"], "one_electron_levels_in_the_gap_eV": {"HSE06": ["0.25: filled, 45% on S, 34% on Cu, 20% on Zr"], "r²SCAN+rVV10 with spin–orbit coupling": []}, "charge_correction_eV": 0.47, "nearest_atoms": ["Cu 0.00 0.00 1.35", "Zr -0.01 -2.21 -0.46", "Zr 1.92 1.13 -0.45", "Zr -1.94 1.13 -0.45", "S 1.74 -3.05 1.20", "S -1.76 -3.05 1.19", "S 3.53 0.04 1.20", "S -1.79 3.07 1.20", "S 1.78 3.07 1.20", "S -3.55 0.04 1.20", "S 1.86 -1.06 -1.73", "S -1.88 -1.06 -1.73", "S -0.01 2.17 -1.73"]}, {"charge": 0, "method": "HSE06", "net_spin_μB": 1, "structure": "One Cu lies 0.17 Å outwards from a site of S, with 3 Zr at 2.85 and 2.87 (×2) Å. The sheet bends by 0.3 Å across the cell.", "Bader_charges_e": ["Cu -0.33"], "electrons_spread_over_the_cell": 1, "one_electron_levels_in_the_gap_eV": {"HSE06": ["0.21: up, filled, 45% on S, 35% on Cu, 20% on Zr", "0.21: down, filled, 45% on S, 35% on Cu, 20% on Zr"], "r²SCAN+rVV10 with spin–orbit coupling": []}, "nearest_atoms": ["Cu 0.00 0.00 1.37", "Zr 0.00 -2.22 -0.42", "Zr 1.93 1.13 -0.43", "Zr -1.94 1.13 -0.42", "S 1.75 -3.07 1.22", "S -1.76 -3.07 1.22", "S 3.54 0.03 1.22", "S -3.55 0.03 1.22", "S -1.79 3.07 1.22", "S 1.79 3.07 1.22", "S 1.86 -1.07 -1.71", "S -1.87 -1.07 -1.70", "S 0.00 2.16 -1.71"]}], "run_times": ["r²SCAN+rVV10 single point in our DFT code (36 atoms): 11 s on 4 vCPUs (AMD EPYC).", "r²SCAN+rVV10 rough relaxations of the search, up to eight in turn, in our DFT code, 12 runs (36 atoms): 71 to 990 s each on 4 vCPUs (AMD EPYC 9755).", "relaxations with a learned potential, and not DFT (36 atoms): 5 s on one shared H100.", "r²SCAN+rVV10 single point in our DFT code, 5 runs (108 atoms): 29 to 205 s each on 16 vCPUs (AMD EPYC, AMD EPYC 9755).", "r²SCAN+rVV10 relaxation in our DFT code, 5 runs (108 atoms): 147 to 322 s each on 16 vCPUs (AMD EPYC 9755).", "HSE06 single point in our DFT code (108 atoms): 15 s on one H200.", "HSE06 relaxation in our DFT code, 5 runs (108 atoms): 16 to 25 s each on one H100.", "HSE06 search for a lower electronic state in our DFT code, 3 runs (108 atoms): 36 to 43 s each on one H100.", "r²SCAN+rVV10 search for a lower electronic state in our DFT code, 3 runs (108 atoms): 393 to 482 s each on 16 vCPUs (AMD EPYC 9755).", "screened hybrid single point in our DFT code (108 atoms): 24 s on one H100.", "screened hybrid single point with a search for a lower electronic state in our DFT code, 3 runs (108 atoms): 40 to 125 s each on one H100.", "rev-vdW-DF2 single point in our DFT code (108 atoms): 21 s on 16 vCPUs (AMD EPYC).", "rev-vdW-DF2 relaxation with a search for a lower electronic state in our DFT code, 3 runs (108 atoms): 154 to 353 s each on 16 vCPUs (AMD EPYC 9755).", "r²SCAN+rVV10 spin–orbit single point in our DFT code (108 atoms): 16 s on one H200.", "r²SCAN+rVV10 spin–orbit single point with a search for a lower electronic state in our DFT code, 3 runs (108 atoms): 19 to 37 s each on one H100."]}